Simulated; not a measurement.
{"formula": "Sr2ScS3", "space_group": "P-3m1", "property": "relaxed structure and formation energy", "method": {"name": "r²SCAN", "program": "dft", "known_error": "On compounds other than oxides and halides in our tests, it missed measured formation enthalpies by 0.06 eV per atom and volumes by 1.6% on average. Its competing phases and elements may have used any of our builds. Put on one zero, their energies agreed within 0.13 meV per atom in nine of ten, but about one magnetic run in fifty ended in another state."}, "notes": ["A learned potential took the relaxation's first steps, and DFT finished it. No distortion of lower symmetry was looked for, except any that an order of spins or orbitals brings, so the crystal may be unstable against one.", "The hull is built from a list of measured and predicted phases of these elements, in the same method. Most of those were relaxed by a learned potential and then loosely by DFT, which in a few left the potential's cell as it was.", "In our tests the cohesive energies of 22 transition metals missed by 0.4 eV per atom on average, and a compound carries its elements' errors in proportion.", "The states at the Fermi level are averaged over about 0.1 eV.", "A label such as S1 counts that element's sites, in the structure's order.", "The formation energy is relative to fcc Sr (ferromagnetic in r²SCAN, unlike the real metal; the moments lower that metal by about 8 meV per Sr atom), hcp Sc (ferromagnetic in r²SCAN, unlike the real metal; the moments lower that metal by about 40 meV per Sc atom) and orthorhombic S₈.", "Our list of phases has no other structure of this formula, so none was compared."], "values": {"formation_energy_eV_per_atom": -2.262, "energy_above_hull_meV_per_atom": 89, "cohesive_energy_eV_per_atom": 5.01, "band_gap_eV": 0.0, "states_at_fermi_level_per_eV_per_atom": 0.32, "unenhanced_sommerfeld_coefficient_mJ_per_K2_per_mol_of_atoms": 0.75, "density_g_per_cm3": 3.72, "volume_Å3_per_atom": 23.57, "magnetic_order": "none", "dimensions_of_bonding": 3, "is_polar": false, "nearest_neighbours_Å": {"Sc–S": 2.71, "Sr–S": 2.94}, "neighbours": {"Sr": "6 S (3 at 2.94 and 3 at 2.97 Å) [SrS₆ octahedron, angles 85 to 94°]", "Sc": "6 S at 2.71 Å [ScS₆ octahedron, angles 84 to 96°]", "S1": "6 Sr at 2.94 Å", "S2": "3 Sc at 2.71 Å and 3 Sr at 2.97 Å"}, "shortest_distances_of_other_pairs_Å": {"Sr–Sc": 4.0}, "lowest_mixture_of_other_formulas": [{"formula": "SrS", "space_group": "Fm-3m", "share_of_atoms": 0.667, "formation_energy_eV_per_atom": -2.464, "structure_is_from": "the Materials Project"}, {"formula": "ScS", "space_group": "P6_3/mmc", "share_of_atoms": 0.333, "formation_energy_eV_per_atom": -2.123, "structure_is_by_analogy": true}], "energy_above_that_mixture_meV_per_atom": 89}, "structure": {"cell": {"a": 4.017, "c": 10.116}, "sites": [["Sr", "2d", "1/3", "2/3", 0.3219], ["Sc", "1a", 0, 0, 0], ["S", "1b", 0, 0, 0.5], ["S", "2d", "1/3", "2/3", 0.8613]], "relaxed_in": "r²SCAN", "before_relaxation": {"source": "a calculated one from the Open Quantum Materials Database", "space_group": "P-3m1", "cell": {"a": 4.02, "c": 10.119}, "sites": [["Sr", "2d", "1/3", "2/3", 0.3216], ["Sc", "1a", 0, 0, 0], ["S", "1b", 0, 0, 0.5], ["S", "2d", "1/3", "2/3", 0.8616]]}}, "notes_on_the_results": {"notes": ["Through its 6 S, Sr shares edges with 9 Sr and 3 Sc, and corners with 3 Sr (Sr–S–Sr 180°) and 3 Sc. Through its 6 S, Sc shares edges with 6 Sr and 6 Sc, and corners with 6 Sr.", "No lower state came from starting with parallel or opposed spins. The first, coarse run had moments, which died in the relaxation."]}, "run_times": {"relaxation_and_ground_state": ["The learned potential PET-MAD, first guess at the structure, which DFT may not use (6 atoms): 11 s on 4 vCPUs (Intel Xeon).", "r²SCAN single point, 8 runs: from 5 s (6 atoms, 243 k-points, light settings) to 10 s (12 atoms, 144 k-points, spin-polarised, light settings) on 4 vCPUs (Intel Xeon), summing to 59 s.", "r²SCAN single point, 2 runs (12 atoms, 144 k-points, spin-polarised, light settings): 10 to 15 s each on 16 vCPUs (Intel Xeon).", "r²SCAN relaxation, 2 runs (6 atoms, 243 k-points, spin-polarised, 5 steps): 7 to 12 s each on 16 vCPUs (Intel Xeon).", "r²SCAN single point with band energies (6 atoms, 400 k-points, bands at 206 k-points): 20 s on 4 vCPUs (Intel Xeon).", "Together these used 18 vCPU-minutes."]}}